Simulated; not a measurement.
{"material": "Gd₃Si₅ on 6H-SiC(000-1)", "family": "contacts to silicon carbide", "design": {"semiconductor": "6H-SiC", "face": "(000-1)", "contact": "Gd3Si5"}, "name": "Gd₃Si₅ on 6H-SiC(000-1)", "semiconductor": "6H-SiC", "semiconductor_face": "(000-1)", "contact": "Gd3Si5", "contact_structure": "AlB₂ type with ordered vacancies", "contact_space_group": "P-62m", "spin": "none, so any magnetic order is left out", "terminating_element": null, "segregated_element": null, "method": "Periodic cells of alternating semiconductor and contact, each with two interfaces and its own orientation of the contact, which takes the strain. The learned potential PET-MAD chose each cell's endings and arrangement. Our DFT code then relaxed all but the semiconductor's middle in r²SCAN (PAW, 480 eV). A barrier joins r²SCAN's Fermi level to the bulk's HSE06 band edges through the electrostatic potential in that middle, with spin–orbit coupling in the valence edge. It is the named face's, and the interface energy is the mean of that face's and the opposite one's. The interface energy is against the bulk semiconductor and the strained contact, whose strain energy is the learned potential's, at the chemical potentials given, which are in the middle of any range that is left free, and against the pure element for any added atoms. That with no reservoir has each cell at the potentials that favour it least, of those that the two crystals allow. A relaxation has settled once its forces are under 0.12 eV/Å and the next step promises under 0.03 eV, or once they are under 0.35 eV/Å and two steps have gained under 0.03 eV.", "check_against_measurements": {"summary": "This method failed its comparison with measurements on such contacts. Against 8 published barriers of cleanly laid or reacted contacts on bare 6H-SiC, it was 0.39 eV off (root mean square), and 0.18 eV too high on average. Seven more, on oxygen-covered 3C-SiC, were 0.71 eV too low. Over all 15, the difference between two contacts was 0.51 eV off, which is worse than the 0.41 eV of predicting none, and had the right sign in only 12 of 23 pairs that differ by 0.2 eV or more. Most compounds, and interface energies, are unchecked. The calculated gaps are 0.11 to 0.14 eV under the measured ones in Hara's thesis (Kyoto University). So these values are this method's, and aren't known to be a real contact's.", "properties": {}}, "known_limit": "Where our DFT code holds a lanthanide's 4f shell in the core, it uses pslibrary's PAW files with an added f projector. That projector was set by agreement with VASP, so a repeat in VASP isn't wholly independent.", "notes": ["on this polar face the barrier is rough, as the potential's slope in the semiconductor's middle is followed in a straight line to the face", "the 4f electrons of Gd are held in the core, as for a trivalent atom", "every interface is clean and at 0 K; the search lets the outer 3 to 4 Å of each crystal mix, which for a reactive metal can take up most or all of the contact, as that may be only 11 Å thick", "the search is short and can miss the lowest arrangement, and the barriers have no image lowering or band bending", "the k-mesh is shifted to leave out the zone's centre, so states at a band's very edge aren't sampled; a negative barrier means that the Fermi level lies in the band, and its size is rough", "VASP supplied the band edges' small steps from the k-mesh to the true extrema, and the spin–orbit shift", "the learned potential was given Y in place of Gd", "the search could add or remove outer atoms, so the element that meets the contact needn't be the one that usually ends this face"], "electron_barrier_eV": 2.12, "hole_barrier_eV": 0.79, "hse06_band_gap_eV": 2.91, "interface_energy_J_per_m2": 1.94, "interface_energy_with_no_reservoir_J_per_m2": 1.98, "values_are": "means over the cells", "cells_without_a_result": 0, "barrier_standard_error_eV": 0.19, "barrier_standard_error_is": "from the 0.27 eV by which such a contact's cells usually scatter", "chemical_potentials_against_the_elements_eV": {"Si": -0.36, "C": -0.36, "Gd": -1.37}, "cells": [{"contact_face": "(11-21)", "contact_strains_percent": [6.1, -0.5], "area_angstrom2": 65.6, "formula": "C72Gd15Si97", "electron_barrier_eV": 2.1, "hole_barrier_eV": 0.81, "interface_energy_J_per_m2": 1.74, "rough_electron_barrier_at_the_opposite_face_eV": 0.57, "k_mesh": [4, 4, 1], "largest_force_eV_per_angstrom": 0.076, "relaxation_settled": true, "thickest_mixed_layer_angstrom": 0.0, "contact_atoms": 40, "contact_atoms_over_3.6_angstrom_from_the_semiconductors": 25, "structure_from_the_learned_potential": {"lattice_angstrom": [[6.153, 5.329, 0.0], [-6.153, 5.329, 0.0], [-3.682, 1.764, 35.69]], "species": ["Gd", "Gd", "Gd", "Si", "Si", "Si", "Si", "Si", "Gd", "Gd", "Gd", "Si", "Si", "Si", "Si", "Si", "Si", "Si", "Si", "Si", "Si", "C", "C", "C", "C", "C", "C", "C", "C", "Si", "Si", "Si", "Si", "Si", "Si", "Si", "Si", "C", "C", "C", "C", "C", "C", "C", "C", "Si", "Si", "Si", "Si", "Si", "Si", "Si", "Si", "C", "C", "C", "C", "C", "C", "C", "C", "Si", "Si", "Si", "Si", "Si", "Si", "Si", "Si", "C", "C", "C", "C", "C", "C", "C", "C", "Si", "Si", "Si", "Si", "Si", "Si", "Si", "Si", "C", "C", "C", "C", "C", "C", "C", "C", "Si", "Si", "Si", "Si", "Si", "Si", "Si", "Si", "C", "C", "C", "C", "C", "C", "C", "C", "Si", "Si", "Si", "Si", "Si", "Si", "Si", "Si", "C", "C", "C", "C", "C", "C", "C", "C", "Si", "Si", "Si", "Si", "Si", "Si", "Si", "Si", "C", "C", "C", "C", "C", "C", "C", "C", "Si", "Si", "Si", "Si", "Si", "Si", "Si", "Si", "C", "C", "C", "C", "C", "C", "C", "C", "Si", "Si", "Si", "Si", "Gd", "Gd", "Gd", "Si", "Si", "Si", "Gd", "Gd", "Gd", "Si", "Si", "Si", "Si", "Si", "Si", "Gd", "Gd", "Gd", "Si", "Si", "Si", "Si", "Si"], "cartesian_positions_angstrom": [[-0.008, 5.87, -15.362], [-4.078, 5.876, -15.383], [4.045, 5.875, -15.382], [1.976, 3.637, -14.944], [-2.011, 3.639, -14.95], [-0.005, 9.034, -14.855], [-1.826, 5.076, -13.004], [1.806, 5.071, -13.001], [-0.016, 2.677, -13.007], [-2.056, 8.091, -12.925], [2.028, 8.088, -12.932], [4.058, 5.859, -12.414], [-4.078, 5.858, -12.413], [0.0, 7.169, -10.526], [-1.534, 4.458, -10.475], [1.531, 4.458, -10.476], [4.594, 4.524, -10.357], [-4.597, 4.524, -10.355], [-0.001, 1.704, -10.337], [3.138, 7.023, -10.335], [-3.14, 7.021, -10.333], [-0.0, 3.557, -9.862], [3.06, 3.54, -9.859], [-3.062, 3.541, -9.858], [-1.524, 6.217, -9.821], [1.523, 6.217, -9.819], [-0.0, 8.938, -9.816], [4.634, 6.219, -9.602], [-4.636, 6.22, -9.601], [1.532, 6.214, -7.901], [-1.531, 6.213, -7.902], [0.0, 3.559, -7.903], [3.068, 3.552, -7.895], [-3.067, 3.552, -7.894], [0.0, 8.899, -7.89], [4.621, 6.213, -7.772], [-4.62, 6.214, -7.771], [-1.539, 7.994, -7.29], [1.54, 7.995, -7.289], [0.001, 5.33, -7.28], [-1.532, 2.683, -7.251], [1.534, 2.684, -7.251], [3.059, 5.32, -7.253], [-3.059, 5.32, -7.253], [0.001, 10.645, -7.195], [-3.065, 5.325, -5.348], [-1.538, 7.995, -5.365], [-1.535, 2.676, -5.345], [0.001, 5.331, -5.364], [1.54, 7.994, -5.364], [0.001, -0.01, -5.32], [1.537, 2.676, -5.345], [3.068, 5.325, -5.348], [-4.609, 6.22, -4.725], [3.08, 3.551, -4.725], [-3.079, 3.551, -4.725], [-1.534, 6.22, -4.731], [0.001, 8.87, -4.722], [4.61, 6.22, -4.725], [0.001, 3.56, -4.722], [1.535, 6.219, -4.731], [-4.615, 6.217, -2.831], [3.077, 3.553, -2.831], [-3.077, 3.553, -2.831], [-1.538, 6.217, -2.831], [0.0, 8.882, -2.831], [4.615, 6.217, -2.831], [0.0, 3.553, -2.831], [1.538, 6.217, -2.831], [0.0, 1.776, -2.204], [1.538, 4.441, -2.204], [-4.615, 4.441, -2.204], [-3.077, 7.105, -2.204], [4.615, 4.441, -2.204], [3.077, 7.105, -2.204], [-1.538, 4.441, -2.204], [0.0, 7.105, -2.204], [0.0, 1.776, -0.317], [1.538, 4.441, -0.317], [-4.615, 4.441, -0.317], [-3.077, 7.105, -0.317], [4.615, 4.441, -0.317], [3.077, 7.105, -0.317], [-1.538, 4.441, -0.317], [0.0, 7.105, -0.317], [-3.077, 5.329, 0.307], [-1.538, 7.993, 0.307], [-1.538, 2.664, 0.307], [0.0, 5.329, 0.307], [1.538, 7.993, 0.307], [0.0, 0.0, 0.307], [1.538, 2.664, 0.307], [3.077, 5.329, 0.307], [-3.077, 5.329, 2.2], [-1.538, 7.993, 2.2], [-1.538, 2.664, 2.2], [0.0, 5.329, 2.2], [1.538, 7.993, 2.2], [0.0, 0.0, 2.2], [1.538, 2.664, 2.2], [3.077, 5.329, 2.2], [0.0, 1.776, 2.831], [1.538, 4.441, 2.831], [-4.615, 4.441, 2.831], [-3.077, 7.105, 2.831], [4.615, 4.441, 2.831], [3.077, 7.105, 2.831], [-1.538, 4.441, 2.831], [0.0, 7.105, 2.831], [-0.002, 1.771, 4.724], [1.541, 4.437, 4.724], [-4.617, 4.437, 4.724], [-3.078, 7.104, 4.725], [4.616, 4.441, 4.723], [3.078, 7.1, 4.724], [-1.539, 4.443, 4.724], [0.001, 7.105, 4.724], [-4.616, 6.212, 5.346], [3.083, 3.55, 5.35], [-3.076, 3.549, 5.341], [-1.538, 6.223, 5.351], [-0.005, 8.879, 5.35], [4.615, 6.213, 5.353], [-0.001, 3.55, 5.339], [1.538, 6.212, 5.347], [-0.004, 3.55, 7.229], [-3.075, 3.548, 7.231], [-0.012, 8.885, 7.25], [3.089, 3.556, 7.25], [1.535, 6.206, 7.245], [-4.616, 6.206, 7.245], [-1.537, 6.229, 7.251], [4.615, 6.204, 7.258], [1.545, 2.667, 7.826], [1.527, 7.994, 7.837], [-3.062, 5.322, 7.84], [-0.014, 5.321, 7.851], [-1.537, 2.663, 7.853], [3.07, 5.321, 7.866], [0.002, 10.647, 7.872], [-1.536, 8.0, 7.927], [1.562, 2.624, 9.708], [1.509, 7.952, 9.723], [-3.054, 5.328, 9.739], [-1.537, 2.616, 9.755], [-0.024, 5.322, 9.757], [3.06, 5.353, 9.795], [0.014, 0.026, 9.806], [-1.534, 7.981, 9.888], [-4.581, 6.213, 10.312], [-3.099, 3.52, 10.309], [1.507, 6.211, 10.34], [0.022, 3.514, 10.331], [4.61, 6.206, 10.355], [3.047, 3.552, 10.441], [-1.541, 6.202, 10.484], [0.03, 8.891, 10.489], [-3.494, 3.422, 12.142], [0.417, 3.371, 12.178], [2.794, 3.989, 12.367], [0.317, 9.356, 12.429], [-3.544, 6.433, 12.453], [0.45, 6.43, 12.494], [4.565, 6.421, 12.735], [-1.553, 4.126, 13.174], [2.445, 5.46, 14.663], [-1.634, 5.739, 14.78], [-1.658, 8.639, 14.984], [-3.633, 3.19, 15.12], [0.401, 3.257, 15.216], [-3.881, 6.186, 15.475], [0.463, 6.33, 15.658], [4.554, 6.235, 15.639], [2.491, 2.409, 17.267], [0.738, 7.902, 17.408], [-1.903, 2.507, 17.394], [2.462, 5.421, 17.753], [-5.765, 5.492, 17.725], [-1.619, 5.492, 17.749], [0.357, 3.108, 18.113], [-1.542, 8.448, 18.049], [-3.705, 4.462, 19.711], [0.415, 4.627, 19.895], [4.506, 4.61, 19.874]]}, "structure_relaxed_in_r2scan": {"lattice_angstrom": [[6.153, 5.329, 0.0], [-6.153, 5.329, 0.0], [-3.713, 1.8, 35.74]], "species": ["Gd", "Gd", "Gd", "Si", "Si", "Si", "Si", "Si", "Gd", "Gd", "Gd", "Si", "Si", "Si", "Si", "Si", "Si", "Si", "Si", "Si", "Si", "C", "C", "C", "C", "C", "C", "C", "C", "Si", "Si", "Si", "Si", "Si", "Si", "Si", "Si", "C", "C", "C", "C", "C", "C", "C", "C", "Si", "Si", "Si", "Si", "Si", "Si", "Si", "Si", "C", "C", "C", "C", "C", "C", "C", "C", "Si", "Si", "Si", "Si", "Si", "Si", "Si", "Si", "C", "C", "C", "C", "C", "C", "C", "C", "Si", "Si", "Si", "Si", "Si", "Si", "Si", "Si", "C", "C", "C", "C", "C", "C", "C", "C", "Si", "Si", "Si", "Si", "Si", "Si", "Si", "Si", "C", "C", "C", "C", "C", "C", "C", "C", "Si", "Si", "Si", "Si", "Si", "Si", "Si", "Si", "C", "C", "C", "C", "C", "C", "C", "C", "Si", "Si", "Si", "Si", "Si", "Si", "Si", "Si", "C", "C", "C", "C", "C", "C", "C", "C", "Si", "Si", "Si", "Si", "Si", "Si", "Si", "Si", "C", "C", "C", "C", "C", "C", "C", "C", "Si", "Si", "Si", "Si", "Gd", "Gd", "Gd", "Si", "Si", "Si", "Gd", "Gd", "Gd", "Si", "Si", "Si", "Si", "Si", "Si", "Gd", "Gd", "Gd", "Si", "Si", "Si", "Si", "Si"], "cartesian_positions_angstrom": [[-0.007, 5.914, -15.429], [-4.05, 5.912, -15.374], [4.055, 5.906, -15.384], [2.005, 3.648, -14.933], [-2.001, 3.645, -14.937], [0.002, 9.086, -14.894], [-1.888, 5.077, -13.009], [1.883, 5.082, -13.005], [0.005, 2.752, -12.948], [-1.973, 8.122, -12.938], [1.98, 8.121, -12.939], [4.091, 5.902, -12.425], [-4.091, 5.905, -12.419], [-0.003, 7.175, -10.568], [-1.545, 4.451, -10.493], [1.541, 4.451, -10.496], [4.605, 4.518, -10.36], [-4.608, 4.518, -10.358], [-0.0, 1.682, -10.344], [3.146, 7.02, -10.348], [-3.15, 7.021, -10.345], [-0.002, 3.546, -9.872], [3.064, 3.537, -9.85], [-3.067, 3.536, -9.852], [-1.531, 6.213, -9.825], [1.527, 6.213, -9.826], [-0.002, 8.93, -9.789], [4.631, 6.211, -9.593], [-4.634, 6.21, -9.59], [1.529, 6.211, -7.913], [-1.531, 6.21, -7.912], [-0.001, 3.555, -7.913], [3.07, 3.548, -7.896], [-3.072, 3.548, -7.897], [-0.001, 8.898, -7.881], [4.622, 6.211, -7.771], [-4.624, 6.211, -7.77], [-1.541, 7.989, -7.284], [1.54, 7.99, -7.285], [-0.001, 5.325, -7.281], [-1.534, 2.68, -7.25], [1.532, 2.681, -7.249], [3.059, 5.319, -7.25], [-3.061, 5.318, -7.249], [-0.001, 10.644, -7.182], [-3.066, 5.322, -5.35], [-1.54, 7.99, -5.364], [-1.537, 2.676, -5.347], [-0.0, 5.328, -5.367], [1.539, 7.99, -5.364], [-0.001, -0.01, -5.316], [1.536, 2.676, -5.346], [3.065, 5.322, -5.35], [-4.609, 6.22, -4.725], [3.079, 3.55, -4.726], [-3.08, 3.55, -4.726], [-1.535, 6.217, -4.733], [-0.0, 8.869, -4.723], [4.608, 6.22, -4.725], [-0.0, 3.558, -4.724], [1.534, 6.217, -4.733], [-4.615, 6.217, -2.831], [3.077, 3.553, -2.831], [-3.077, 3.553, -2.831], [-1.538, 6.217, -2.831], [0.0, 8.882, -2.831], [4.615, 6.217, -2.831], [0.0, 3.553, -2.831], [1.538, 6.217, -2.831], [0.0, 1.776, -2.204], [1.538, 4.441, -2.204], [-4.615, 4.441, -2.204], [-3.077, 7.105, -2.204], [4.615, 4.441, -2.204], [3.077, 7.105, -2.204], [-1.538, 4.441, -2.204], [0.0, 7.105, -2.204], [0.0, 1.776, -0.317], [1.538, 4.441, -0.317], [-4.615, 4.441, -0.317], [-3.077, 7.105, -0.317], [4.615, 4.441, -0.317], [3.077, 7.105, -0.317], [-1.538, 4.441, -0.317], [0.0, 7.105, -0.317], [-3.077, 5.329, 0.307], [-1.538, 7.993, 0.307], [-1.538, 2.664, 0.307], [0.0, 5.329, 0.307], [1.538, 7.993, 0.307], [0.0, 0.0, 0.307], [1.538, 2.664, 0.307], [3.077, 5.329, 0.307], [-3.077, 5.329, 2.2], [-1.538, 7.993, 2.2], [-1.538, 2.664, 2.2], [0.0, 5.329, 2.2], [1.538, 7.993, 2.2], [0.0, 0.0, 2.2], [1.538, 2.664, 2.2], [3.077, 5.329, 2.2], [0.0, 1.776, 2.831], [1.538, 4.441, 2.831], [-4.615, 4.441, 2.831], [-3.077, 7.105, 2.831], [4.615, 4.441, 2.831], [3.077, 7.105, 2.831], [-1.538, 4.441, 2.831], [0.0, 7.105, 2.831], [-0.0, 1.77, 4.724], [1.543, 4.436, 4.726], [-4.618, 4.435, 4.725], [-3.076, 7.103, 4.725], [4.616, 4.437, 4.724], [3.079, 7.099, 4.725], [-1.537, 4.441, 4.724], [0.002, 7.103, 4.725], [-4.615, 6.21, 5.344], [3.085, 3.546, 5.348], [-3.075, 3.548, 5.337], [-1.537, 6.222, 5.349], [-0.005, 8.875, 5.347], [4.616, 6.212, 5.349], [0.001, 3.549, 5.336], [1.539, 6.211, 5.345], [-0.002, 3.545, 7.224], [-3.071, 3.543, 7.225], [-0.009, 8.879, 7.245], [3.091, 3.551, 7.247], [1.541, 6.202, 7.243], [-4.616, 6.202, 7.242], [-1.534, 6.226, 7.248], [4.617, 6.198, 7.253], [1.546, 2.664, 7.823], [1.532, 7.993, 7.829], [-3.059, 5.317, 7.834], [-0.012, 5.316, 7.843], [-1.535, 2.659, 7.849], [3.074, 5.313, 7.863], [0.004, 10.639, 7.867], [-1.533, 7.995, 7.929], [1.559, 2.621, 9.702], [1.521, 7.945, 9.709], [-3.055, 5.317, 9.723], [-1.532, 2.604, 9.751], [-0.018, 5.317, 9.737], [3.07, 5.335, 9.787], [0.01, 0.009, 9.794], [-1.533, 7.973, 9.892], [-4.591, 6.204, 10.294], [-3.093, 3.513, 10.313], [1.52, 6.205, 10.31], [0.024, 3.515, 10.333], [4.613, 6.194, 10.347], [3.044, 3.538, 10.46], [-1.538, 6.188, 10.479], [0.044, 8.875, 10.492], [-3.491, 3.389, 12.14], [0.429, 3.315, 12.17], [2.774, 4.014, 12.384], [0.334, 9.346, 12.424], [-3.473, 6.438, 12.407], [0.441, 6.377, 12.461], [4.616, 6.381, 12.73], [-1.549, 4.097, 13.207], [2.453, 5.518, 14.701], [-1.652, 5.739, 14.773], [-1.69, 8.643, 15.061], [-3.656, 3.232, 15.122], [0.423, 3.312, 15.226], [-3.871, 6.236, 15.506], [0.457, 6.36, 15.628], [4.527, 6.311, 15.637], [2.459, 2.447, 17.303], [0.55, 7.936, 17.375], [-1.823, 2.557, 17.416], [2.424, 5.493, 17.819], [-5.781, 5.563, 17.792], [-1.623, 5.565, 17.797], [0.376, 3.217, 18.151], [-1.628, 8.564, 18.118], [-3.713, 4.536, 19.814], [0.401, 4.678, 19.97], [4.476, 4.671, 19.965]]}}, {"contact_face": "(10-10)", "contact_strains_percent": [5.2, -2.7], "area_angstrom2": 57.4, "formula": "C63Gd17Si93", "electron_barrier_eV": 2.13, "hole_barrier_eV": 0.78, "interface_energy_J_per_m2": 2.14, "rough_electron_barrier_at_the_opposite_face_eV": 1.18, "k_mesh": [4, 4, 1], "largest_force_eV_per_angstrom": 0.192, "relaxation_settled": true, "thickest_mixed_layer_angstrom": 0.2, "contact_atoms": 45, "contact_atoms_over_3.6_angstrom_from_the_semiconductors": 32, "structure_from_the_learned_potential": {"lattice_angstrom": [[6.153, 5.329, 0.0], [-7.692, 2.664, 0.0], [-2.421, 1.528, 39.742]], "species": ["Si", "Si", "Gd", "Si", "Si", "Gd", "Gd", "Gd", "Si", "Si", "Si", "Si", "Si", "Si", "Si", "Si", "Si", "Si", "Si", "Si", "C", "C", "C", "C", "C", "C", "C", "Si", "Si", "Si", "Si", "Si", "Si", "Si", "C", "C", "C", "C", "C", "C", "C", "Si", "Si", "Si", "Si", "Si", "Si", "Si", "C", "C", "C", "C", "C", "C", "C", "Si", "Si", "Si", "Si", "Si", "Si", "Si", "C", "C", "C", "C", "C", "C", "C", "Si", "Si", "Si", "Si", "Si", "Si", "Si", "C", "C", "C", "C", "C", "C", "C", "Si", "Si", "Si", "Si", "Si", "Si", "Si", "C", "C", "C", "C", "C", "C", "C", "Si", "Si", "Si", "Si", "Si", "Si", "Si", "C", "C", "C", "C", "C", "C", "C", "Si", "Si", "Si", "Si", "Si", "Si", "Si", "C", "C", "C", "C", "C", "C", "C", "Si", "Si", "Si", "Si", "Si", "Si", "Si", "C", "C", "C", "C", "C", "C", "C", "Gd", "Si", "Si", "Gd", "Gd", "Si", "Si", "Si", "Si", "Gd", "Gd", "Si", "Si", "Si", "Gd", "Gd", "Si", "Si", "Si", "Si", "Si", "Si", "Gd", "Gd", "Gd", "Gd", "Si", "Si", "Si", "Si", "Gd", "Gd", "Si", "Si"], "cartesian_positions_angstrom": [[-6.34, 2.384, -16.657], [-2.552, 0.987, -16.566], [-0.108, 1.858, -15.223], [-1.293, 4.692, -15.047], [2.625, 3.203, -14.978], [-3.957, 3.051, -14.952], [-2.762, 6.701, -13.404], [1.033, 4.902, -13.287], [-1.808, 3.732, -12.904], [-6.095, 2.345, -12.861], [-5.261, 4.668, -12.763], [-2.651, 1.436, -12.764], [-0.085, 1.513, -12.521], [-1.534, 4.415, -10.443], [0.036, 7.158, -10.439], [4.599, 4.441, -10.429], [1.527, 4.45, -10.409], [-4.656, 4.483, -10.397], [-3.04, 1.742, -10.402], [-0.011, 1.754, -10.253], [-1.512, 6.211, -9.849], [-3.092, 3.553, -9.841], [1.543, 6.24, -9.78], [-0.014, 3.556, -9.753], [3.064, 3.566, -9.746], [-6.14, 3.557, -9.71], [-1.545, 0.861, -9.692], [-1.529, 6.216, -7.909], [-3.074, 3.556, -7.899], [1.542, 6.225, -7.879], [3.071, 3.558, -7.866], [-0.006, 3.561, -7.859], [-6.144, 3.55, -7.838], [-1.548, 0.876, -7.834], [-3.069, 5.331, -7.277], [0.002, 5.338, -7.26], [-1.545, 2.667, -7.251], [-4.602, 2.669, -7.249], [-1.535, 7.981, -7.246], [1.534, 2.668, -7.241], [3.065, 5.327, -7.233], [-4.608, 2.666, -5.35], [-3.071, 5.329, -5.363], [-1.539, 2.67, -5.351], [-0.0, 5.334, -5.356], [0.002, -0.006, -5.349], [1.539, 2.667, -5.347], [3.072, 5.328, -5.343], [-6.152, 3.551, -4.723], [3.081, 3.55, -4.722], [-3.075, 3.556, -4.722], [-1.538, 6.215, -4.721], [-1.538, 0.89, -4.723], [0.001, 3.556, -4.723], [1.536, 6.219, -4.719], [-6.153, 3.553, -2.831], [3.077, 3.553, -2.831], [-3.077, 3.553, -2.831], [-1.538, 6.217, -2.831], [-1.538, 0.888, -2.831], [0.0, 3.553, -2.831], [1.538, 6.217, -2.831], [0.0, 1.776, -2.204], [1.538, 4.441, -2.204], [-4.615, 4.441, -2.204], [4.615, 4.441, -2.204], [-3.077, 1.776, -2.204], [-1.538, 4.441, -2.204], [0.0, 7.105, -2.204], [0.0, 1.776, -0.317], [1.538, 4.441, -0.317], [-4.615, 4.441, -0.317], [4.615, 4.441, -0.317], [-3.077, 1.776, -0.317], [-1.538, 4.441, -0.317], [0.0, 7.105, -0.317], [-4.615, 2.664, 0.307], [-3.077, 5.329, 0.307], [-1.538, 2.664, 0.307], [0.0, 5.329, 0.307], [0.0, 0.0, 0.307], [1.538, 2.664, 0.307], [3.077, 5.329, 0.307], [-4.615, 2.664, 2.2], [-3.077, 5.329, 2.2], [-1.538, 2.664, 2.2], [0.0, 5.329, 2.2], [0.0, 0.0, 2.2], [1.538, 2.664, 2.2], [3.077, 5.329, 2.2], [0.0, 1.776, 2.831], [1.538, 4.441, 2.831], [-4.615, 4.441, 2.831], [4.615, 4.441, 2.831], [-3.077, 1.776, 2.831], [-1.538, 4.441, 2.831], [0.0, 7.105, 2.831], [0.004, 1.773, 4.722], [1.538, 4.44, 4.726], [-4.612, 4.436, 4.728], [4.614, 4.441, 4.722], [-3.08, 1.777, 4.726], [-1.542, 4.437, 4.725], [-0.002, 7.103, 4.724], [-6.15, 3.547, 5.347], [3.079, 3.55, 5.344], [-3.075, 3.549, 5.362], [-1.543, 6.214, 5.345], [-1.538, 0.892, 5.34], [-0.004, 3.55, 5.343], [1.534, 6.216, 5.349], [-1.535, 0.895, 7.229], [-1.555, 6.21, 7.239], [-0.008, 3.543, 7.237], [3.085, 3.547, 7.24], [-6.143, 3.541, 7.247], [1.536, 6.227, 7.249], [-3.077, 3.546, 7.274], [1.535, 2.667, 7.818], [3.084, 5.332, 7.831], [-0.01, 5.321, 7.843], [6.143, 5.326, 7.838], [-4.61, 2.659, 7.883], [-3.078, 5.326, 7.883], [-1.532, 2.653, 7.89], [1.544, 2.634, 9.713], [3.092, 5.333, 9.723], [-0.012, 5.322, 9.735], [0.026, 0.029, 9.733], [-3.12, 5.313, 9.824], [-1.529, 2.687, 9.828], [-4.606, 2.663, 9.841], [-6.159, 3.556, 10.321], [1.532, 6.189, 10.351], [3.047, 3.557, 10.364], [-1.541, 6.24, 10.348], [0.026, 3.542, 10.432], [-3.062, 3.552, 10.429], [-1.529, 0.88, 10.427], [1.592, 4.508, 12.003], [-1.502, 6.506, 12.195], [4.54, 5.655, 12.339], [1.156, 1.451, 12.614], [-2.575, 3.446, 12.808], [0.955, 7.046, 12.912], [-4.215, 5.288, 14.45], [-0.126, 3.684, 14.58], [-1.017, 1.431, 14.562], [-1.372, 6.517, 14.976], [2.507, 5.491, 14.976], [-4.874, 2.971, 14.867], [3.944, 3.446, 16.684], [0.188, 4.752, 16.722], [1.259, 1.927, 16.808], [-2.506, 3.251, 16.757], [0.897, 7.062, 16.86], [4.789, 5.7, 16.759], [-4.095, 5.022, 18.737], [-0.261, 3.665, 18.759], [-4.844, 2.805, 18.873], [-1.042, 1.439, 18.827], [2.452, 5.238, 18.805], [-1.405, 6.56, 18.814], [1.262, 1.871, 20.757], [-2.557, 3.209, 20.795], [3.971, 3.444, 20.788], [0.148, 4.778, 20.777], [-1.388, 0.363, 20.885], [-5.248, 1.708, 20.917], [2.418, 5.152, 22.706], [-1.441, 6.46, 22.717], [-4.225, 4.857, 22.75], [-0.241, 3.524, 22.75]]}, "structure_relaxed_in_r2scan": {"lattice_angstrom": [[6.153, 5.329, 0.0], [-7.692, 2.664, 0.0], [-2.406, 1.251, 39.863]], "species": ["Si", "Si", "Gd", "Si", "Si", "Gd", "Gd", "Gd", "Si", "Si", "Si", "Si", "Si", "Si", "Si", "Si", "Si", "Si", "Si", "Si", "C", "C", "C", "C", "C", "C", "C", "Si", "Si", "Si", "Si", "Si", "Si", "Si", "C", "C", "C", "C", "C", "C", "C", "Si", "Si", "Si", "Si", "Si", "Si", "Si", "C", "C", "C", "C", "C", "C", "C", "Si", "Si", "Si", "Si", "Si", "Si", "Si", "C", "C", "C", "C", "C", "C", "C", "Si", "Si", "Si", "Si", "Si", "Si", "Si", "C", "C", "C", "C", "C", "C", "C", "Si", "Si", "Si", "Si", "Si", "Si", "Si", "C", "C", "C", "C", "C", "C", "C", "Si", "Si", "Si", "Si", "Si", "Si", "Si", "C", "C", "C", "C", "C", "C", "C", "Si", "Si", "Si", "Si", "Si", "Si", "Si", "C", "C", "C", "C", "C", "C", "C", "Si", "Si", "Si", "Si", "Si", "Si", "Si", "C", "C", "C", "C", "C", "C", "C", "Gd", "Si", "Si", "Gd", "Gd", "Si", "Si", "Si", "Si", "Gd", "Gd", "Si", "Si", "Si", "Gd", "Gd", "Si", "Si", "Si", "Si", "Si", "Si", "Gd", "Gd", "Gd", "Gd", "Si", "Si", "Si", "Si", "Gd", "Gd", "Si", "Si"], "cartesian_positions_angstrom": [[-6.343, 2.478, -16.712], [-2.497, 1.235, -16.91], [-0.167, 1.962, -15.255], [-1.313, 4.748, -15.07], [2.578, 3.2, -14.994], [-3.949, 3.127, -15.02], [-2.771, 6.78, -13.432], [1.079, 4.98, -13.285], [-1.897, 3.853, -12.896], [-6.087, 2.426, -12.869], [-5.146, 4.718, -12.713], [-2.556, 1.511, -12.805], [-0.027, 1.561, -12.527], [-1.53, 4.413, -10.414], [0.029, 7.139, -10.421], [4.59, 4.424, -10.477], [1.533, 4.413, -10.448], [-4.654, 4.478, -10.36], [-3.033, 1.738, -10.399], [-0.016, 1.745, -10.251], [-1.513, 6.204, -9.843], [-3.09, 3.545, -9.827], [1.554, 6.22, -9.799], [-0.016, 3.54, -9.746], [3.067, 3.557, -9.735], [-6.148, 3.547, -9.705], [-1.547, 0.85, -9.702], [-1.529, 6.208, -7.907], [-3.077, 3.547, -7.886], [1.545, 6.213, -7.886], [3.07, 3.551, -7.868], [-0.004, 3.55, -7.856], [-6.149, 3.542, -7.833], [-1.55, 0.866, -7.841], [-3.07, 5.324, -7.271], [0.004, 5.329, -7.259], [-1.545, 2.658, -7.247], [-4.606, 2.657, -7.247], [-1.539, 7.974, -7.245], [1.534, 2.659, -7.236], [3.066, 5.32, -7.234], [-4.61, 2.659, -5.348], [-3.073, 5.324, -5.36], [-1.542, 2.662, -5.349], [0.001, 5.329, -5.355], [-0.001, -0.012, -5.348], [1.536, 2.662, -5.345], [3.07, 5.323, -5.345], [-6.154, 3.547, -4.725], [3.079, 3.546, -4.724], [-3.077, 3.552, -4.723], [-1.538, 6.21, -4.723], [-1.54, 0.883, -4.725], [-0.002, 3.552, -4.724], [1.537, 6.214, -4.72], [-6.153, 3.553, -2.831], [3.077, 3.553, -2.831], [-3.077, 3.553, -2.831], [-1.538, 6.217, -2.831], [-1.538, 0.888, -2.831], [0.0, 3.553, -2.831], [1.538, 6.217, -2.831], [0.0, 1.776, -2.204], [1.538, 4.441, -2.204], [-4.615, 4.441, -2.204], [4.615, 4.441, -2.204], [-3.077, 1.776, -2.204], [-1.538, 4.441, -2.204], [0.0, 7.105, -2.204], [0.0, 1.776, -0.317], [1.538, 4.441, -0.317], [-4.615, 4.441, -0.317], [4.615, 4.441, -0.317], [-3.077, 1.776, -0.317], [-1.538, 4.441, -0.317], [0.0, 7.105, -0.317], [-4.615, 2.664, 0.307], [-3.077, 5.329, 0.307], [-1.538, 2.664, 0.307], [0.0, 5.329, 0.307], [0.0, 0.0, 0.307], [1.538, 2.664, 0.307], [3.077, 5.329, 0.307], [-4.615, 2.664, 2.2], [-3.077, 5.329, 2.2], [-1.538, 2.664, 2.2], [0.0, 5.329, 2.2], [0.0, 0.0, 2.2], [1.538, 2.664, 2.2], [3.077, 5.329, 2.2], [0.0, 1.776, 2.831], [1.538, 4.441, 2.831], [-4.615, 4.441, 2.831], [4.615, 4.441, 2.831], [-3.077, 1.776, 2.831], [-1.538, 4.441, 2.831], [0.0, 7.105, 2.831], [-0.01, 1.779, 4.72], [1.528, 4.444, 4.724], [-4.623, 4.443, 4.724], [4.604, 4.445, 4.72], [-3.09, 1.784, 4.724], [-1.552, 4.443, 4.722], [-0.011, 7.108, 4.723], [-6.164, 3.555, 5.342], [3.066, 3.557, 5.344], [-3.088, 3.558, 5.355], [-1.553, 6.22, 5.343], [-1.553, 0.894, 5.339], [-0.016, 3.556, 5.339], [1.525, 6.22, 5.347], [-1.556, 0.902, 7.225], [-1.576, 6.222, 7.235], [-0.029, 3.553, 7.227], [3.062, 3.556, 7.237], [-6.167, 3.554, 7.236], [1.515, 6.236, 7.242], [-3.1, 3.559, 7.26], [1.509, 2.678, 7.826], [3.058, 5.34, 7.842], [-0.03, 5.33, 7.844], [6.123, 5.339, 7.837], [-4.636, 2.67, 7.874], [-3.102, 5.34, 7.882], [-1.556, 2.664, 7.873], [1.502, 2.644, 9.714], [3.065, 5.338, 9.727], [-0.059, 5.335, 9.728], [-0.0, 0.051, 9.725], [-3.15, 5.326, 9.812], [-1.572, 2.695, 9.787], [-4.639, 2.691, 9.813], [-6.19, 3.567, 10.335], [1.495, 6.214, 10.349], [3.01, 3.557, 10.383], [-1.57, 6.263, 10.35], [-0.038, 3.554, 10.442], [-3.099, 3.568, 10.4], [-1.565, 0.894, 10.414], [1.527, 4.534, 11.991], [-1.493, 6.537, 12.18], [4.623, 5.746, 12.317], [1.381, 1.551, 12.65], [-2.374, 3.436, 12.709], [1.106, 7.113, 12.853], [-4.04, 5.238, 14.554], [-0.051, 3.717, 14.637], [-0.884, 1.442, 14.548], [-1.203, 6.576, 14.948], [2.634, 5.486, 14.961], [-4.704, 2.944, 14.868], [4.114, 3.539, 16.726], [0.308, 4.801, 16.754], [1.419, 1.968, 16.833], [-2.394, 3.306, 16.769], [1.044, 7.071, 16.879], [4.925, 5.799, 16.758], [-3.978, 5.053, 18.757], [-0.163, 3.642, 18.762], [-4.753, 2.831, 18.884], [-0.98, 1.414, 18.883], [2.543, 5.204, 18.849], [-1.313, 6.562, 18.826], [1.302, 1.752, 20.815], [-2.529, 3.11, 20.825], [4.016, 3.359, 20.862], [0.16, 4.611, 20.856], [-1.35, 0.258, 20.926], [-5.223, 1.522, 20.822], [2.403, 4.973, 22.771], [-1.405, 6.276, 22.768], [-4.178, 4.785, 22.795], [-0.244, 3.348, 22.82]]}}], "notes_on_the_results": {"notes": ["the search could add or remove atoms at the chemical potentials given, as if from a reservoir, and the interface energy includes what that gained; had the two crystals been their only source, with pure elements left over, the same cells would give 1.98 J/m², or less if those elements reacted in turn"]}, "run_times": ["structure search with the learned potential PET-MAD, 2 runs (173 to 184 atoms): 662 to 673 s each on 16 vCPUs (AMD EPYC, Intel Xeon).", "r²SCAN relaxation in our DFT code, 2 runs (173 to 184 atoms): 203 to 483 s each on 16 vCPUs (AMD EPYC, Intel Xeon).", "r²SCAN single point in our DFT code, 2 runs (173 to 184 atoms): 403 to 471 s each on 16 vCPUs (AMD EPYC)."]}